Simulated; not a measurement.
{"formula": "Ba2Mg7F18", "space_group": "P-1", "property": "large polarons", "method": {"name": "r²SCAN, by Fröhlich's model and Feynman's solution of it, from the band masses, the Born charges and the vibrations at Γ", "program": "dft", "known_error": "In our tests on six simple semiconductors and halides, the electrons' coupling lay within 20% of the value that follows from measurements in five (listed by Devreese, arXiv:cond-mat/0004497) and was half of it in CuCl (whose measured phonon we took from memory), and holes, edges of d or f bands and compounds of Pb, Bi or Po weren't tested."}, "notes": ["Masses are in electron masses, at the polar phonons' energy from each band edge, and α is the Fröhlich coupling. The model leaves out short-range forces, which can trap a carrier whatever its α.", "Here k is in the reciprocal vectors of the cell that is given.", "The remaining notes are on the crystal's structure and ground state.", "The gap of a halide in r²SCAN is typically 25 to 35% too narrow, by our tests."], "caution": "Some of these results are doubtful; see the notes after them.", "structure": {"cell": {"a": 6.917, "b": 7.177, "c": 7.421, "alpha": 94.48, "beta": 92.65, "gamma": 116.19}, "sites": [["Ba", "2i", 0.3138, 0.6893, 0.1326], ["Mg", "1a", 0, 0, 0], ["Mg", "2i", 0.18, 0.3828, 0.695], ["Mg", "2i", 0.1912, 0.8754, 0.6802], ["Mg", "2i", 0.389, 0.2704, 0.3789], ["F", "2i", 0.0789, 0.2781, 0.9233], ["F", "2i", 0.0955, 0.1312, 0.257], ["F", "2i", 0.1045, 0.6065, 0.7783], ["F", "2i", 0.103, 0.7714, 0.4291], ["F", "2i", 0.2796, 0.0097, 0.9405], ["F", "2i", 0.2901, 0.1734, 0.6183], ["F", "2i", 0.3232, 0.5118, 0.4775], ["F", "2i", 0.4777, 0.5595, 0.8184], ["F", "2i", 0.4933, 0.9213, 0.6805]], "relaxed_in": "r²SCAN", "starting_structure": "a calculated one from the Open Quantum Materials Database"}, "values": {"electron_frohlich_coupling": 4.31, "electron_polaron_binding_meV": 217, "electron_polaron_mass_m_e": 1.5, "hole_frohlich_coupling": null, "hole_polaron_binding_meV": null, "hole_polaron_mass_m_e": null, "mean_longitudinal_polar_phonon_meV": 47}, "ground_state": {"method": "r²SCAN", "program": "dft", "energy_above_hull_meV_per_atom": 0, "magnetic_order": "none"}, "notes_on_the_results": {"notes": ["ε∞ is 2.11 and ε₀ is 7.49, and 1/ε∞ − 1/ε₀, as a mean over directions, is 0.339. The longitudinal polar modes that screen most lie between 16 and 76 meV. One mean stands for them only roughly.", "Electrons, at Γ: the conductivity mass is 0.51, and α uses ⟨√m⟩² = 0.51. Summed over the polar modes, α is 4.31, and with a mean phonon of 47 meV the length √(ħ/2mω) is 12.6 Å. The polaron is bound by 217 meV, and its mass is 1.5.", "Holes, at the zone-boundary point k = (0.5, 0, −0.5): the conductivity mass is 16, and α uses ⟨√m⟩² = 23. Summed over the polar modes, α is 29.16, and with a mean phonon of 47 meV the length √(ħ/2mω) is 1.9 Å. The polaron is bound by 4370 meV, and its mass is 320000. With the band's anisotropy, the coupling is taken to add to the polaron's mass as α = 32.13 would in a round band. By direction and band, the masses run from about 8.9 to 120 or more, so one mass stands for them only roughly. The polaron's binding and mass are unsure, since so strongly coupled a carrier may well trap itself and hop, which a large polaron's model doesn't describe. None of these numbers for the holes counts as a value, since in r²SCAN another valley at a point near k = (0.38, −0.39, 0.2), or a flat stretch of the band, lies within 0.05 eV of their edge, and the model leaves that out."]}, "run_times": {"this_property": ["r²SCAN DFPT Γ-point phonons, permittivity and Born charges with their ground state (27 atoms, 36 k-points, further k-points of its own for the field's response): 95 s on 16 vCPUs (Intel Xeon).", "r²SCAN single point with band energies, 5 runs (27 atoms, 36 k-points): from 8 s (bands at 7 k-points) to 19 s (bands at 189 k-points) on 16 vCPUs, summing to 68 s.", "Together these used 43 vCPU-minutes."]}}